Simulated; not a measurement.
{"formula": "LaMgGa", "space_group": "Pnma", "property": "orbital make-up of the electronic states", "method": {"name": "r²SCAN, with Löwdin's projections of the states", "program": "our DFT code", "known_error": "In our tests on 61 crystals, our DFT code and VASP agreed within 0.05 eV on a centre and 1 point on a share nine times in ten, but another choice of orbitals often changes a share by 10 to 60% of itself, and typically moves a centre by 0.1 eV, or by 0.3 for an early metal's d and 0.7 for a metal's p."}, "notes": ["Our DFT code projects the states on free atoms' orbitals, made orthogonal by Löwdin's method, and our own script averages over energy, so counts and shares are approximate.", "A shell's centre is the mean energy of the middle 80% of its filled states, over all its element's atoms, and its marks are the means around their 10% and 90% points. Its count includes its share of the bonds, so a formally empty shell has one too.", "Energies are from the Fermi level, and states are counted down to −12 eV, or −17 for La 5d, Ga 4s and Ga 4p. A shell may have gaps between its marks, so its centre is a mean and needn't be a level. Weight in a distant band can pull a mark far out, and the centre too.", "Densities of states are of both spins, and are converged to about 5%, except beside narrow peaks and in dips. Those at the Fermi level are averaged over about 0.1 eV, so beside a steep edge they take in its tail.", "The rest of the states lies in shells that aren't named, such as most elements' outer s, or in no orbital, as between the atoms. Most metals' empty p shells aren't projected on, so their neighbours' counts and shares take in part of that weight.", "The d shell of La is wide enough to take in part of the neighbours' states, so its weight in the filled states and at the Fermi level can be too high.", "The f shell of La is empty in the free atom, so its count is mixed in from other states, and its weight in the filled states and at the Fermi level depends much on the projection."], "structure": {"cell": {"a": 6.504, "b": 5.177, "c": 9.105}, "sites": [["La", "4c", 0.2334, 0.25, 0.0821], ["Mg", "4c", 0.0042, 0.25, 0.7334], ["Ga", "4c", 0.2255, 0.25, 0.4137]], "relaxed_in": "r²SCAN", "starting_structure": "a calculated one from the Open Quantum Materials Database"}, "values": {"filled_shells": {"La 5d": {"electrons_per_atom": 2.6, "centre_eV": -1.71, "lower_mark_eV": -5.0, "upper_mark_eV": -0.4}, "La 4f": {"electrons_per_atom": 0.1, "centre_eV": -0.92, "lower_mark_eV": -3.3, "upper_mark_eV": -0.2}, "Ga 4s": {"electrons_per_atom": 1.3, "centre_eV": -5.75, "lower_mark_eV": -6.5, "upper_mark_eV": -4.2}, "Ga 4p": {"electrons_per_atom": 2.5, "centre_eV": -1.42, "lower_mark_eV": -3.7, "upper_mark_eV": -0.4}}, "states_at_the_fermi_level_per_eV_per_atom": 0.24, "mean_states_per_eV_per_atom_in_ranges_from_the_fermi_level": {"−1.5 to 0 eV": 0.79, "−0.3 to 0 eV": 0.4, "0 to 0.3 eV": 0.23, "0 to 1.5 eV": 0.52}, "shares_at_the_fermi_level_percent": {"La 5d": 49, "Ga 4p": 31, "La 4f": 7, "Ga 4s": 2, "the rest": 11}, "states_at_the_fermi_level_per_eV_per_atom_of_its_element": {"La 5d": 0.36, "La 4f": 0.047, "Ga 4s": 0.015, "Ga 4p": 0.22}}, "ground_state": {"method": "r²SCAN", "program": "our DFT code", "energy_above_hull_meV_per_atom": 62, "magnetic_order": "none"}, "notes_on_the_results": {"notes": ["Within 1.5 eV of the Fermi level the density of states, per eV and atom and averaged over about 0.1 eV, is highest (1.02) at the upper end of that range. Within 1.5 eV of the Fermi level it is lowest (0.22) at +0.05 eV.", "The remaining notes are on the crystal's structure and ground state.", "The crystal lies 62 meV per atom above another structure of this formula, a measured one (COD 7222781) in space group P-62m."]}, "run_times": {"this_property": ["Our DFT code, r²SCAN single point with density of states (12 atoms, 168 k-points, 1,040-point k-mesh for the density of states): 67 s on 16 vCPUs (Intel Xeon)."]}}